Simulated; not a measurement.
{"formula": "CaYRh", "space_group": "I4mm", "property": "relaxed structure and formation energy", "method": {"name": "r²SCAN+rVV10", "program": "dft", "known_error": "On layered crystals in our tests, it missed measured formation enthalpies by 0.08 eV per atom and volumes by 1.9% on average. Its competing phases and elements may have used any of our builds. Put on one zero, their energies agreed within 0.13 meV per atom in nine of ten, but about one magnetic run in fifty ended in another state."}, "notes": ["A learned potential took the relaxation's first steps, and DFT finished it. No distortion of lower symmetry was looked for, except any that an order of spins or orbitals brings, so the crystal may be unstable against one.", "The hull is built from a list of measured and predicted phases of these elements, in the same method. Most of those were relaxed by a learned potential and then loosely by DFT, which in a few left the potential's cell as it was.", "In our tests the cohesive energies of 22 transition metals missed by 0.4 eV per atom on average, and a compound carries its elements' errors in proportion.", "The states at the Fermi level are averaged over about 0.1 eV.", "Our list of phases has no other structure of this formula, so none was compared."], "caution": "Some of these results are doubtful; see the notes after them.", "structure": {"cell": {"a": 3.416, "c": 13.204}, "sites": [["Ca", "2a", 0, 0, 0], ["Y", "2a", 0, 0, 0.2543], ["Rh", "2a", 0, 0, 0.6406]], "relaxed_in": "r²SCAN+rVV10", "before_relaxation": {"source": "a calculated one from the Alexandria database", "space_group": "I4mm", "cell": {"a": 3.451, "c": 13.215}, "sites": [["Ca", "2a", 0, 0, 0], ["Y", "2a", 0, 0, 0.2558], ["Rh", "2a", 0, 0, 0.6416]]}}, "values": {"formation_energy_eV_per_atom": -0.451, "energy_above_hull_meV_per_atom": 124, "cohesive_energy_eV_per_atom": 4.58, "band_gap_eV": 0.0, "states_at_fermi_level_per_eV_per_atom": 0.46, "unenhanced_sommerfeld_coefficient_mJ_per_K2_per_mol_of_atoms": 1.09, "density_g_per_cm3": 5.0, "volume_Å3_per_atom": 25.68, "magnetic_order": "ferromagnetic", "kind_of_order_is_decided_in_this_method": false, "net_moment_μB_per_formula_unit": 0.09, "dimensions_of_bonding": 2, "is_polar": true, "nearest_neighbours_Å": {"Y–Rh": 2.84, "Ca–Rh": 3.05}, "neighbours": {"Ca": "4 Rh at 3.05 Å, 1 Y at 3.36 Å and 4 Ca at 3.42 Å", "Y": "4 Rh at 2.84 Å, 1 Ca at 3.36 Å and 4 Y at 3.42 Å", "Rh": "4 Y at 2.84 Å and 4 Ca at 3.05 Å"}, "shortest_distances_of_other_pairs_Å": {"Rh–Rh": 3.42}, "lowest_mixture_of_other_formulas": [{"formula": "YRh", "space_group": "Pm-3m", "share_of_atoms": 0.667, "formation_energy_eV_per_atom": -0.863, "structure_is_from": "the Materials Project"}, {"formula": "Ca", "share_of_atoms": 0.333}], "energy_above_that_mixture_meV_per_atom": 124}, "notes_on_the_results": {"notes": ["The strongest bonds, judged by their lengths, form layers, and the shortest contact between those is Ca–Y at 4.04 Å.", "The formation energy is relative to fcc Ca, hcp Y (ferromagnetic in r²SCAN+rVV10, unlike the real metal; the moments lower that metal by about 40 meV per Y atom) and fcc Rh.", "The magnetic order is undecided, since the lowest states are too close to rank with confidence. DFT often gives a metal weak moments that the real one lacks, so this one's may not be real."]}, "run_times": {"relaxation_and_ground_state": ["The learned potential PET-MAD, first guess at the structure, which DFT may not use (3 atoms): 9 s on 4 vCPUs (AMD EPYC).", "r²SCAN+rVV10 single point, 7 runs: from 7 s (3 atoms, 400 k-points, light settings) to 49 s (6 atoms, 200 k-points, spin-polarised, light settings) on 4 vCPUs (AMD EPYC), summing to 2.2 min.", "r²SCAN+rVV10 single point (6 atoms, 288 k-points, spin-polarised, light settings): 13 s on 16 vCPUs (AMD EPYC).", "r²SCAN+rVV10 relaxation (3 atoms, 512 k-points, spin-polarised, 6 steps): 37 s on 4 vCPUs (AMD EPYC).", "r²SCAN+rVV10 relaxation, 2 runs (3 atoms, 3,087 k-points): 14 s (4 steps) and 31 s (spin-polarised, 5 steps) on 16 vCPUs (AMD EPYC).", "r²SCAN+rVV10 single point with band energies (3 atoms, 3,087 k-points, bands at 255 k-points, spin-polarised): 21 s on 16 vCPUs (AMD EPYC).", "Together these used 33 vCPU-minutes."]}}